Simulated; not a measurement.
{"film": "amorphous In–Ga–Zn oxide (In:Ga:Zn = 2:1:2)", "defect": "an oxygen vacancy", "method": "Plane-wave PAW DFT in VASP 6.6.1, with the potentials In_d, Ga_d_GW, Zn, O and H, at 450 eV, in a periodic amorphous cell of about 72 metal atoms, made self-consistent at the one k-point (¼, ¼, ¼). Each run begins with a rough one in PBEsol, which in a charged cell gives a BRMIX warning, as it starts from neutral atoms. Every run is a single point at a structure that r²SCAN relaxed in our DFT code, in a cell that a learned potential had quenched. A defect's structure is a minimum from a search about one site. It needn't be the lowest there, nor its charge the stable one. The cell has one defect for about 100 O, and a uniform background cancels any charge. Its O are matched to the perfect film's by the least movement, which also names any vacant site, and a distance from the defect is from the nearest of that site and its H. r²SCAN and LAK are meta-GGAs, and HSE06 is a screened hybrid. A shift is a core electron's binding energy, as XPS sees it, less its element's mean in the perfect cell. An initial-state shift has no hole, and is that of the depth of r²SCAN's 1s level, for the metals too. A shift with the hole comes from the cost in total energy of taking an electron from one atom's O 1s, In 3d, Ga 2p or Zn 2p shell and out of the cell, while the valence electrons relax, without spin, and the atoms and the other core electrons are held. That cost less the 1s level's depth is set against its mean over eight O, or two atoms of that metal, drawn at random from the perfect cell, and the difference is added to the initial-state shift. A defect's cell is aligned with the perfect one on the levels of the half of the atoms that lie furthest from the defect. The atoms described are any hydroxyl's O, the nearest metal to any H on metal and, where electrons are trapped, the nearby metal or pair of metals whose spheres gain most s electrons in r²SCAN. Beside an H, those must also match the metals that hold the electrons in our DFT code. If that leaves no O or no metal, the most changed one is added, which is that within 4 Å whose 1s level the defect moves most, up or down. In, Ga and Zn count as bonded to O within 2.65, 2.35 and 2.5 Å, and to H within 2.45, 2.2 and 2.25, and H to O within 1.3.", "film's_making": "The film is modelled by 7 cubic, periodic and stoichiometric cells of 161 atoms, with no surface and no hydrogen of their own. A learned potential cooled each from a melt, at 10 K/ps from 1,900 to 700 K, at no pressure. 1 more of this film's cells was dropped for beginning to crystallise. r²SCAN relaxed the cells to zero pressure, though a cube keeps a shear stress of about 1 GPa, and aged them: it put a vacancy (neutral, and +2) or a proton at each O, or a hydride beside each metal atom, relaxed, undid that and relaxed again, and kept any form that was over 0.04 eV lower with no O–O or metal–metal bond. A wider search can still find lower ones. A sputtered or ALD film isn't made so, and its structure may differ.", "known_errors": "An initial-state shift can have the wrong sign beside a defect: in our first 450 or so defects, r²SCAN's hole added 0.4 to 1.0 eV at a hydroxyl, and took 0.3 to 1.0 eV from a metal with trapped electrons, 0.2 ± 0.1 from a hydride's metal and 0.1 ± 0.2 from an O beside a vacancy. Beside a charged defect that was alone, with no free carriers, the shifts would be roughly 0.2 eV higher for each positive charge and lower for each negative one, which can be 100% of them, and that isn't added. The few drawn atoms leave the zero of the shifts with a hole unsure by about 0.04 eV, or 8% of a shift of 0.5 eV. In five defects' cells, a cutoff of 600 eV or four k-points moved r²SCAN's shifts by at most 0.01 eV, or 2% of their mean size. Between gases, such shifts were within about 5% of those of PySCF with all electrons, though each metal had only two or three gases. No larger cell was tried, and no second code has repeated a film.", "lab_check": "Against hydroxyls' measured O 1s shifts in eight crystalline hydroxides and oxyhydroxides, r²SCAN's were 14% (0.16 eV) off on average, mostly too small, which passes our bar of 25%. LAK's and HSE06's were 12% off. In amorphous InGaZnO₄, ZnGa₂O₄ and ZnAl₂O₄, seven separations of O 1s from a metal's line, less the same in that metal's own oxide, were 92% (0.23 eV) off in r²SCAN, which misses that bar, though the sources themselves scatter by 0.1 to 0.3 eV. The shifts of metal–metal bonds in GaSe and InSe had the right sign and were 33% too small, but are too few for a test. No shift at a vacancy or a hydride was checked.", "series": "XPS shifts: oxygen vacancies in amorphous In–Ga–Zn oxide (In:Ga:Zn = 2:1:2)", "cell": {"name": "cell 1, site 81", "atoms_with_no_defect": "In28 Ga14 Zn28 O91", "side_Å": 12.74, "film's_density_g/cm³": 6.03}, "charge": "+2", "metals_about_the_vacant_site_in_the_perfect_film": "GaZn3", "atoms_within_4_Å_of_the_defect_or_described_below,_by_their_numbers_in_this_cell,_xyz_in_Å": "the vacant site: 0.00 0.00 0.00; O 156: 0.32 1.05 1.84; Ga 28: 0.56 -0.76 1.93; Zn 57: -1.69 0.90 -0.98; Zn 67: 1.01 -0.67 -1.95; O 122: -0.91 -0.52 -2.21; O 114: 1.91 0.93 -1.27; Zn 43: 0.90 2.52 -0.38; O 112: -0.53 -2.19 1.61; O 134: -1.01 2.59 -0.24; O 81: 2.30 -1.01 1.27; O 109: -2.94 -0.55 -0.14; O 97: 1.19 -2.53 -1.13; Zn 48: 3.12 0.54 0.36; Zn 52: -2.35 -2.13 0.76; Zn 66: -1.40 -2.50 -1.99; In 25: -1.16 2.60 2.02; O 89: 2.51 2.43 0.72; Zn 69: 2.80 -2.40 -0.07; O 78: -2.93 1.48 2.22", "about_this_form": ["A wider search in r²SCAN has since found a lower form at this site and charge.", "The film doesn't go back once this defect is undone, so its changes include a lasting rearrangement."], "atoms": [{"line": "O 1s of atom 112", "is": "the most changed O within 4 Å", "neighbours_(and_how_many_O_each_metal_has)": "Ga at 1.82 Å (4 O), Zn at 2.01 Å (4 O), In at 2.08 Å (4 O)", "from_the_defect_Å": 2.77, "in_the_perfect_film": "Ga at 1.88 Å (5 O), Zn at 1.99 Å (4 O), In at 2.09 Å (5 O)", "moved_from_there_Å": 0.17, "initial-state_shift_in_r²SCAN_eV": 0.59, "of_which_the_change_from_the_perfect_film_eV": 0.67, "shift_with_the_hole_eV": {"r²SCAN": 0.55, "LAK": 0.57, "HSE06": 0.6}}, {"line": "Zn 2p of atom 57", "is": "the most changed metal within 4 Å", "neighbours": "O at 1.97, 2.03, 2.03 and 2.09 Å; nearest metal In at 2.90 Å", "from_the_defect_Å": 2.15, "in_the_perfect_film": "O at 1.97, 2.04, 2.06, 2.19 and 2.20 Å; nearest metal Zn at 2.81 Å", "moved_from_there_Å": 0.33, "initial-state_shift_in_r²SCAN_eV": 0.44, "of_which_the_change_from_the_perfect_film_eV": 0.56, "shift_with_the_hole_eV": {"r²SCAN": 0.36, "LAK": 0.37, "HSE06": 0.36}}], "other_atoms_within_4_Å": {"columns": "the atom (and its neighbours), its distance from the defect in Å, its initial-state shift in r²SCAN, and the change in that from the perfect film, in eV", "rows": ["O 156 (In2Ga, was In3Ga) 2.14 0.15 0.30", "Ga 28 (4 O, was 5 O) 2.14 0.28 0.53", "Zn 67 (4 O) 2.29 0.33 0.38", "O 122 (InZn3) 2.45 0.40 0.65", "O 114 (GaZn3) 2.48 0.83 0.59", "Zn 43 (4 O) 2.71 0.69 0.39", "O 134 (In2Zn2) 2.79 0.56 0.30", "O 81 (InGaZn2) 2.81 0.47 0.27", "O 109 (InZn3) 2.99 0.25 0.28", "O 97 (InZn2, was In2Zn) 3.01 0.36 0.36", "Zn 48 (4 O) 3.19 0.39 0.20", "Zn 52 (4 O) 3.26 0.05 0.29", "Zn 66 (4 O) 3.49 0.06 0.19", "In 25 (6 O) 3.49 0.15 0.04", "O 89 (InZn3) 3.57 0.25 0.08", "Zn 69 (4 O) 3.68 0.14 0.10", "O 78 (In3Zn) 3.96 -0.29 0.00"]}, "initial-state_shifts_in_r²SCAN_of_the_cell's_90_O": {"mean_change_from_the_perfect_film_of_the_10_within_4_Å_eV": 0.35, "greatest_eV": {"here": 1.2, "at_the_same_sites_in_the_perfect_film": 1.14}, "number_over_+0.8_eV": {"here": 4, "at_the_same_sites_in_the_perfect_film": 1}}, "rough_addition_to_the_shifts_beside_the_defect_if_it_were_alone,_with_no_background_or_free_carriers,_as_a_point_charge_in_the_film's_calculated_static_permittivity_eV": 0.4, "mean_seconds_for_one_hole_on_16_vCPUs,_with_the_last_two_starting_from_r²SCAN's_orbitals": {"the start in PBEsol": 221, "r²SCAN": 314, "LAK": 399, "HSE06": 2454}, "run_times": ["r²SCAN ground state, with core levels and field gradients, in VASP, 2 runs (160 to 161 atoms): 555 to 765 s each on 16 vCPUs (AMD EPYC, Intel Xeon).", "single points with a core hole in r²SCAN, then LAK, then HSE06, in VASP, 2 runs (160 atoms): 3,338 to 3,442 s each on 16 vCPUs (Intel Xeon).", "LAK ground state, with core levels and field gradients, in VASP (160 atoms): 921 s on 16 vCPUs (AMD EPYC).", "HSE06 ground state, with core levels and field gradients, in VASP (160 atoms): 2,813 s on 16 vCPUs (Intel Xeon)."]}